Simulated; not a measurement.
{"material": "amorphous B₅₁Ti₂₅Al₂₄ oxide", "nominal_atomic_percent": {"Al": 9.14, "B": 19.43, "O": 61.9, "Ti": 9.52}, "how_its_cells_were_made": "The learned potential PET-MAD-S 1.6 cooled 6 melts of about 98 atoms (starting temperature 3400 to 4100 K) at 93 to 110 K/ps, with its pressure corrected to DFT's, to 45% of their starting temperature, and then to 300 K in a few ps. VASP, in r²SCAN+rVV10 without spin, then relaxed each glass's atoms and volume at 0 K. Springs kept the hot anions from pairing. So fast a quench leaves more disorder than a real glass has, and the composition may really crystallise or unmix.", "cell": "Number 2 of 6. One cell's values scatter about the glass's.", "atoms_in_the_cell": {"Al": 9, "B": 19, "O": 62, "Ti": 10}, "structure": {"method": "A learned potential's quench, last relaxed in r²SCAN+rVV10 by our DFT code.", "cubic_cell_side_angstrom": 10.683, "positions_angstrom": {"Al": [[4.51, 9.83, 6.05], [10.38, 5.32, 1.9], [2.24, 6.13, 1.65], [4.55, 3.79, 8.6], [3.22, 6.78, 9.35], [2.95, 9.02, 0.13], [1.19, 10.45, 2.35], [3.91, 7.04, 4.59], [4.89, 7.02, 1.89]], "B": [[4.22, 4.09, 1.74], [9.22, 3.94, 10.38], [2.44, 4.79, 8.32], [5.82, 7.83, 8.88], [7.25, 8.86, 10.63], [7.75, 2.25, 0.79], [8.62, 0.63, 8.74], [5.18, 9.59, 0.78], [9.86, 1.19, 1.8], [6.67, 7.78, 3.81], [7.08, 5.29, 8.32], [6.68, 10.03, 4.72], [8.58, 6.11, 3.75], [1.75, 9.17, 8.25], [5.57, 2.18, 1.71], [1.43, 7.56, 3.44], [6.85, 8.2, 6.79], [8.7, 6.67, 7.13], [0.61, 3.33, 9.18]], "O": [[2.92, 0.02, 5.42], [6.94, 9.08, 3.68], [2.19, 1.08, 2.99], [6.46, 1.75, 0.77], [3.83, 5.41, 5.14], [7.93, 5.56, 7.27], [1.11, 7.4, 4.87], [3.62, 8.36, 5.63], [1.22, 10.35, 8.62], [2.38, 6.21, 7.83], [1.11, 4.84, 5.92], [9.8, 2.47, 5.31], [6.71, 8.79, 9.35], [4.33, 8.7, 1.44], [4.85, 7.33, 9.66], [1.12, 4.45, 8.67], [6.43, 6.65, 1.27], [3.15, 3.86, 7.39], [3.19, 3.21, 1.68], [2.82, 7.04, 3.17], [3.99, 2.6, 4.88], [8.59, 1.63, 1.65], [8.03, 3.38, 0.1], [1.3, 4.7, 1.31], [1.36, 8.56, 7.08], [0.3, 1.79, 1.13], [9.94, 3.27, 9.46], [4.72, 10.49, 7.67], [4.73, 2.18, 9.16], [5.92, 7.52, 7.55], [9.4, 5.44, 4.61], [0.67, 6.81, 2.46], [2.54, 7.22, 0.31], [8.39, 8.17, 0.23], [6.32, 9.16, 5.99], [1.52, 9.04, 3.35], [5.33, 10.68, 4.66], [6.03, 4.48, 8.16], [7.56, 6.85, 4.24], [8.18, 7.91, 6.8], [8.8, 6.04, 2.39], [9.53, 0.45, 9.78], [0.12, 10.36, 5.37], [7.42, 5.88, 9.53], [9.12, 0.7, 7.47], [3.42, 4.93, 9.44], [4.86, 1.28, 2.41], [7.29, 0.75, 8.98], [5.47, 3.57, 1.85], [3.98, 5.46, 1.7], [4.45, 10.26, 10.51], [1.63, 10.11, 0.64], [1.35, 2.2, 9.39], [10.31, 3.76, 2.81], [1.69, 3.5, 4.03], [10.05, 6.6, 7.29], [7.76, 0.23, 4.98], [2.69, 8.59, 9.05], [5.36, 7.28, 3.6], [6.53, 9.55, 0.89], [10.17, 0.14, 2.56], [9.58, 5.15, 0.26]], "Ti": [[1.62, 9.41, 5.33], [9.32, 0.73, 5.69], [7.98, 6.41, 0.5], [0.63, 0.65, 10.02], [0.98, 6.59, 6.57], [1.47, 2.97, 2.23], [10.53, 3.96, 4.66], [2.92, 3.98, 5.49], [3.87, 1.09, 3.96], [5.44, 0.58, 9.08]]}}, "density": {"method": "The volume that VASP's r²SCAN+rVV10 gave after the learned potential's quench.", "known_error": "It was 4% from the measured density (root mean square) in 45 oxide glasses and dense films.", "g_per_cm3": 2.61}, "thermal_conductivity": {"method": "Calculated by the harmonic theory of Allen and Feldman, in r²SCAN+rVV10 without spin, by our plane-wave PAW DFT code. That relaxed the cell's atoms again at its volume, to 0.003 eV/Å, and found its force constants by perturbation theory, at 500 eV and Γ. They were interpolated to 4×4×4 wavevectors, with the long-ranged forces of the Born charges. A mode's diffusivity sums its couplings to the others by the heat flux, and we gave that sum's delta function a Gaussian's standard deviation of 1.6 meV, which is four spacings of the lower half of the modes. The modes have Bose–Einstein statistics, and the structure is frozen at every temperature. Anharmonicity, the long free paths of sound waves, any electrons' heat and a film's interfaces are left out.", "known_error": "It usually reads low, and it failed its check on films. For about 55 bulk oxide glasses at room temperature, it gave a median 0.8 of the measured value, and 0.65 to 1.1 for eight in ten. About a quarter of those were measured as diffusivities, which we multiplied by our own heat capacities. For 19 oxide and nitride films the median was 0.8 too, but that range was 0.5 to 1.6, and it predicted the changes between one laboratory's films no better than assuming none. In–Zn and In–Ga–Zn oxides read 0.45 to 0.75, and no oxide of Hf or Zr could be checked. Other temperatures are nearly unchecked, and the cold values can be much lower still, as Si₃N₄'s was at 100 K.", "at_300_k_w_per_m_k": 0.821, "along_x_y_and_z_at_300_k_w_per_m_k": [0.943, 0.826, 0.695], "by_temperature_w_per_m_k": {"100 K": 0.387, "150 K": 0.547, "200 K": 0.665, "250 K": 0.753, "300 K": 0.821, "400 K": 0.916, "500 K": 0.977, "600 K": 1.02}}, "dielectric_response": {"method": "Perturbation theory in r²SCAN+rVV10 by our DFT code, on a shifted 2×2×2 mesh, with the ions' part from the harmonic modes at Γ. One soft mode can dominate that part in a cell.", "known_error": "These weren't themselves checked against measurements. In 356 oxide cells both constants were a median 2% above those of a method in VASP, whose static constant erred by about 25% against measured oxides. That one was 1.6 to 1.8 times too high for five of nine films with much La or Zr, and only 0.4 to 0.6 of the four highest measured constants, those of Nb₂O₅, SrTa₂O₆, LaLuO₃ and a bismuth borate.", "electronic_dielectric_constant": 3.01, "static_dielectric_constant": 7.42, "mean_born_charges_e": {"Al": 2.95, "B": 2.53, "O": -1.89, "Ti": 4.29}}, "run_times": ["r²SCAN+rVV10 relaxation, perturbation theory with a field and Allen–Feldman sums in our DFT code (100 atoms): 425 s on 16 vCPUs (AMD EPYC)."]}